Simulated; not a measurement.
{"formula": "Ir4Ag2B3", "space_group": "Amm2", "property": "plasma frequency and Fermi velocity", "method": {"name": "r²SCAN", "program": "The DFT code and BoltzTraP2 26.3.1", "known_error": "In our tests on 28 metals, its plasma frequencies missed the measured ones by 13% in the median and were mostly too high, most of all in the magnets Fe and FeSn, at 1.7 and 2.6 times the measured."}, "notes": ["BoltzTraP2 interpolated the bands from 356 irreducible k-points. The sums over the Fermi surface are at 300 K, without spin–orbit coupling. The plasma frequency is Drude's, unscreened. All electrons are taken to have one mean free path λ, which isn't calculated. Correlations that make electrons heavier are left out."], "structure": {"cell": {"a": 2.811, "b": 2.836, "c": 28.235}, "sites": [["Ir", "2a", 0, 0, 0], ["Ir", "2a", 0, 0, 0.4109], ["Ir", "2b", 0.5, 0, 0.0908], ["Ir", "2b", 0.5, 0, 0.682], ["Ag", "2a", 0, 0, 0.2593], ["Ag", "2b", 0.5, 0, 0.8342], ["B", "2a", 0, 0, 0.1531], ["B", "2a", 0, 0, 0.5554], ["B", "2b", 0.5, 0, 0.9419]], "relaxed_in": "r²SCAN", "starting_structure": "a calculated one, made by putting other elements into a structure from the Materials Project or the Crystallography Open Database and relaxing it with the learned potential PET-OMat"}, "values": {"plasma_frequency_eV": 5.3, "rms_fermi_velocity_1e5_m_per_s": 6.71, "resistivity_times_mean_free_path_1e-16_ohm_m2": 12.2, "lowest_plasma_frequency_eV": 2.9, "highest_plasma_frequency_eV": 6.31, "resistivity_times_mean_free_path_along_best_axis_1e-16_ohm_m2": 8.68, "resistivity_times_mean_free_path_along_worst_axis_1e-16_ohm_m2": 42.5}, "ground_state": {"method": "r²SCAN", "program": "dft", "energy_above_hull_meV_per_atom": 21, "magnetic_order": "none"}, "notes_on_the_results": {"notes": ["The plasma frequency is 6.31 eV along b, 6.01 along a and 2.90 along c, with a root mean square of 5.30. On their own k-mesh, these sums have 0.30 states per eV and atom at the Fermi level.", "The resistivity times λ is 8.68 × 10⁻¹⁶ Ω m² along b, 9.29 along a and 42.5 along c, with a harmonic mean of 12.2."]}, "run_times": {"this_property": ["r²SCAN single point with band energies (9 atoms, 396 k-points, bands at 143 k-points): 34 s on 4 vCPUs (AMD EPYC).", "r²SCAN single point with band energies, 2 runs (9 atoms, 396 k-points): 14 s (bands at 356 k-points) and 16 s (bands at 320 k-points) on 16 vCPUs (AMD EPYC).", "BoltzTraP2, band interpolation and Boltzmann transport, 2 runs (9 atoms, 10 bands): 10 s (143 irreducible k-points) and 12 s (356 irreducible k-points) on 4 vCPUs (AMD EPYC).", "Together these used 12 vCPU-minutes."]}}